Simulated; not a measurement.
{"formula": "AgPbScF6", "space_group": "P-31c", "property": "band gap", "method": {"name": "HSE06, without phonons or spin–orbit coupling, but for the values that name the coupling", "program": "dft", "known_error": "In our tests on ten halides of Tl or Pb, HSE06 without spin–orbit coupling missed the measured gap by 0.3 eV on average, either way."}, "notes": ["HSE06's band edges were sought on its k-mesh, at points where the ground state's bands lie at or near their edges, and where its own levels pointed to a narrower gap. So a place that symmetry doesn't fix is usually taken from those bands, and is only rough.", "The change that spin–orbit coupling makes to the gap is from HSE06 made self-consistent with it.", "In our tests on five halides of Tl or Pb, HSE06's gap with the coupling was 0.4 to 1.0 eV narrower than the measured one.", "Coordinates of k are in the reciprocal axes of the conventional cell."], "values": {"band_gap_eV": 5.13, "gap_type": "indirect", "valence_top_at": "near k = (0.66, −0.33, 0.45)", "conduction_bottom_at": "Γ", "least_direct_gap_eV": 5.27, "least_direct_gap_at": "Γ", "band_gap_with_spin_orbit_eV": 4.82, "least_direct_gap_with_spin_orbit_eV": 4.92}, "structure": {"cell": {"a": 5.876, "c": 9.986}, "sites": [["Ag", "2c", "1/3", "2/3", 0.25], ["Pb", "2b", 0, 0, 0], ["Sc", "2d", "2/3", "1/3", 0.25], ["F", "12i", 0.055, 0.3757, 0.6359]], "relaxed_in": "r²SCAN", "starting_structure": "a calculated one from the Alexandria database"}, "ground_state": {"method": "r²SCAN", "program": "dft", "energy_above_hull_meV_per_atom": 48, "band_gap_eV": 3.71, "band_gap_with_spin_orbit_eV": 3.41, "magnetic_order": "none"}, "run_times": {"this_property": ["HSE06 single point with band energies, 2 runs (18 atoms): 18 s (18 k-points, bands at 1 k-point) and 43 s (32 k-points, bands at 2 k-points) on 16 vCPUs (Intel Xeon).", "HSE06+SOC single point with band energies (18 atoms, 18 k-points, bands at 1 k-point): 78 s on 32 vCPUs (Intel Xeon).", "Together these used 58 vCPU-minutes."]}}